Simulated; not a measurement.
{"formula": "Hg2CdS3", "space_group": "Cmc2_1", "property": "orbital make-up of the electronic states", "method": {"name": "r²SCAN+rVV10, with Löwdin's projections of the states", "program": "our DFT code", "known_error": "In our tests on 61 crystals, our DFT code and VASP agreed within 0.05 eV on a centre and 1 point on a share nine times in ten, but another choice of orbitals often changes a share by 10 to 60% of itself, and typically moves a centre by 0.1 eV, or by 0.3 for an early metal's d and 0.7 for a metal's p."}, "notes": ["Our DFT code projects the states on free atoms' orbitals, made orthogonal by Löwdin's method, and our own script averages over energy, so counts and shares are approximate.", "A shell's centre is the mean energy of the middle 80% of its filled states, over all its element's atoms, and its marks are the means around their 10% and 90% points. Its count includes its share of the bonds, so a formally empty shell has one too.", "In our tests against measurement (in arXiv:1505.05245 and arXiv:2007.11150), r²SCAN put the d states of Zn and Cd 1.6 to 3.2 eV too high.", "Energies are from the valence-band top, and states are counted down to −17 eV. A shell may have gaps between its marks, so its centre is a mean and needn't be a level. Weight in a distant band can pull a mark far out, and the centre too.", "The shares of the highest filled and the lowest empty state are means over any states that are degenerate with them. Those within 0.3 eV can differ, since a flatter band nearby can outweigh that state.", "These states are calculated without spin–orbit coupling, which would split Hg 5d."], "caution": "Some of these results are doubtful; see the notes after them.", "values": {"filled_shells": {"Hg 5d": {"electrons_per_atom": 10.0, "centre_eV": -6.34, "lower_mark_eV": -6.8, "upper_mark_eV": -4.6}, "Cd 4d": {"electrons_per_atom": 10.0, "centre_eV": -7.95, "lower_mark_eV": -8.1, "upper_mark_eV": -7.3}, "S 3p": {"electrons_per_atom": 5.1, "centre_eV": -2.51, "lower_mark_eV": -6.2, "upper_mark_eV": -0.8}}, "shares_within_0.3_eV_of_the_valence_band_top_percent": {"S 3p": 85, "Hg 5d": 11, "Cd 4d": 2, "the rest": 2}, "shares_within_0.3_eV_of_the_conduction_band_bottom_percent": {"S 3p": 15, "Hg 5d": 1, "the rest": 84}, "shares_of_the_highest_filled_state_percent": {"S 3p": 85, "Hg 5d": 11, "Cd 4d": 2, "the rest": 1}, "shares_of_the_lowest_empty_state_percent": {"S 3p": 3, "the rest": 97}}, "structure": {"cell": {"a": 12.475, "b": 7.204, "c": 6.789}, "sites": [["Hg", "8b", 0.1667, 0.1674, 0], ["Cd", "4a", 0, 0.3338, 0.4987], ["S", "4a", 0, 0.3359, 0.1254], ["S", "8b", 0.1655, 0.1673, 0.6227]], "relaxed_in": "r²SCAN+rVV10", "starting_structure": "a calculated one from the Alexandria database"}, "ground_state": {"method": "r²SCAN+rVV10", "program": "our DFT code", "energy_above_hull_meV_per_atom": 32, "magnetic_order": "none"}, "notes_on_the_results": {"notes": ["At the conduction-band bottom the band is so light that few k-points lie near it, so the shares within 0.3 eV of it may be off by 10 points.", "The rest of the states lies in shells that aren't named, such as most elements' outer s, or in no orbital, as between the atoms. At the conduction-band bottom it is so large that the named shells are a poor description. Most metals' empty p shells aren't projected on, so their neighbours' counts and shares take in part of that weight.", "The remaining notes are on the crystal's structure and ground state.", "In r²SCAN+rVV10, a gap as narrow as this crystal's is often half the real one, or less."]}, "run_times": {"this_property": ["Our DFT code, r²SCAN+rVV10 single point with density of states (12 atoms, 5×5×5 k-mesh, 648-point k-mesh for the density of states): 40 s on 16 vCPUs (AMD EPYC)."]}}